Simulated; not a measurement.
{"step": "CH3OH* → CH2OH* + H*", "covered_by": "F*, 8 in the cell, or 7.1 a nm²", "face": "Mo(110)", "about": "Part of a network of reactions for the thermal atomic layer deposition of Mo on itself. The slab was cut from the crystal at rev-vdW-DF2's lattice (a = 3.149 Å), and is 6.7 Å thick, with its lowest 50% of atoms held. In rev-vdW-DF2's tests of this slab with Cl, CO and an adatom, a finer k-mesh than the energies' moved an energy of adsorption by up to 0.03 eV (1.5%), a wider cell (where the site was the same) by 0.02 eV (0.8%), and more held layers by 0.02 eV (0.9%), where the percentages are of those energies' mean size. ", "method": "Plane-wave PAW DFT in our DFT code. rev-vdW-DF2 made the structures and vibrations, from starts that learned potentials proposed, and r²SCAN+rVV10, optB88-vdW and RPBE are single points on those structures. optB88-vdW is close kin to rev-vdW-DF2, so their agreement shows little. RPBE has no dispersion, so it binds large fragments too weakly, to the slab and to each other. A star marks what is adsorbed. Energies are electronic, with no zero-point energy unless they say so. PET-MAD ran with D3 dispersion. The slab is Mo64, with its lowest 32 atoms held, in a cell of 1.12 nm² by 25 Å, with a dipole correction. Its k-mesh is 2×2 shifted for structures and 3×3 for energies, which are extrapolated from a Gaussian smearing of 0.2 eV. Each energy had a search for lower electronic states. rev-vdW-DF2's also tested for a magnet, and the other methods have spin only where it found one. In a bond or a structure the slab's atoms are marked (s) and the layer's (l), and z is from the slab's highest atom under the layer alone. Atoms count as bonded within 1.22 times the sum of their covalent radii plus 0.1 Å, and hollows of different stacking aren't told apart. Wavenumbers are with the slab held still, so by the reduced mass the stretch of a bond to one of its atoms is too low, by up to about half where that atom is much the lighter. The layer is held still too, so the stretch of a heavy atom's bond to one of its light atoms can be several times too low. The layer's copies are spectators, and whatever the equation names is added to them. Every structure has that same count, which stay whole on the slab but are arranged anew, and its energy is taken against the layer alone, as its own search arranged it, which needn't be the lowest way. What is added can squeeze the spectators into the rest of a small cell, which can cost more than on a wide face at this coverage. Only a metal atom that is added, bare or in a complex, may bond to spectators, and not if one of its ligands is their like. Any other bond to one counts as another species, and so as another step. Whether such a layer would form, or last at a process's temperature, isn't tested here. Each reactant and product is at its lowest found, in a cell of its own with the whole layer.", "the_layer_alone_in_rev-vdW-DF2": {"copies_by_their_bonds": {"F to 2 Mo": 8}}, "search": "The learned potential PET-MAD began 18 scans and 40 guesses with the bonds half made, tried tops in 112 further arrangements of the spectators, and refined the lowest. DFT tried 3 of its lowest paths, and a lower one may exist. Moves between sites, of the spectators too, are taken to be faster than the step.", "known_errors": ["Against 15 barriers of small molecules on Ru, Rh, Ir and NiAl, derived from measurements (three are those of functionals that match molecular beams, one of them RPBE), the mean absolute error was 0.41 eV (46% of the mean size) in rev-vdW-DF2, 0.50 (55%) in r²SCAN+rVV10, 0.35 (39%) in optB88-vdW and 0.16 (18%) in RPBE. On average rev-vdW-DF2 put the 7 from the gas 0.56 eV (77%) too low, the 5 splittings on the surface 0.29 eV (31%) too low and the 3 recombinations 0.28 eV (22%) too high. In rev-vdW-DF2, 29 differences between them of over 0.2 eV (0.87 on average) were 58% off, and 86% had the right sign. So rev-vdW-DF2 missed our pass mark (0.2 eV and 25%, with differences under 50% off and 85% right in sign). RPBE met it. Trends between faces are barely tested. No measured case had a halogen, a precursor or a large ligand, or was on Mo or a silicide.", "That check is of clean faces. Among spectators only two values were checked, water's binding among O on Ru and CO's barrier to burning among O on Rh (with 0.44 of a layer, against the measured 0.5), and the mean absolute error was 0.18 eV (20% of the mean size) in rev-vdW-DF2, 0.33 (37%) in r²SCAN+rVV10, 0.18 (21%) in optB88-vdW and 0.27 (30%) in RPBE. These are too few for a pass.", "A lower arrangement may exist. A fragment that is no step's reactant has seldom had such a start.", "Of 161 random states and tops on covered faces, a search twice as long from another seed found one lower by over 0.1 eV for 29 (18%), by 1.12 eV at most, and only a higher one for 25. It found one for 1 of the 2 that had none.", "In 14 random cases with no spin in the narrower cells, VASP's r²SCAN+rVV10 gave the saddles' heights over their two ends within 0.008 eV of this program's on average (1.0% of their mean size), and 0.04 eV at worst."], "outcome": "The top is a saddle that was converged on DFT's forces, with a negative curvature along its mode. DFT relaxations from its two sides gave the structures before and after it. Those could stop at 0.05 eV/Å, so either may be a shelf and no true minimum.", "top_above_the_reactants_eV": {"covered": {"rev-vdW-DF2": 1.01, "r²SCAN+rVV10": 1.03, "optB88-vdW": 1.13, "RPBE": 1.13, "range": "0.12 eV, 11% of their mean size (0.12 eV without RPBE)"}, "clean": {"rev-vdW-DF2": 0.69, "r²SCAN+rVV10": 0.72, "optB88-vdW": 0.78, "RPBE": 0.91}}, "top_above_the_free_molecule_eV": {"covered": {"rev-vdW-DF2": 0.09, "r²SCAN+rVV10": -0.08, "optB88-vdW": 0.16, "RPBE": 1.02, "range": "1.10 eV, 326% of their mean size (0.24 eV without RPBE)", "signs": "differ"}, "clean": {"rev-vdW-DF2": -0.15, "r²SCAN+rVV10": -0.25, "optB88-vdW": -0.09, "RPBE": 0.63}}, "top_above_the_products_eV": {"covered": {"rev-vdW-DF2": 0.83, "r²SCAN+rVV10": 1.05, "optB88-vdW": 0.82, "RPBE": 0.67, "range": "0.38 eV, 45% of their mean size (0.23 eV without RPBE)"}, "clean": {"rev-vdW-DF2": 1.25, "r²SCAN+rVV10": 1.38, "optB88-vdW": 1.25, "RPBE": 1.17}}, "reaction_energy_eV": {"covered": {"rev-vdW-DF2": 0.18, "r²SCAN+rVV10": -0.02, "optB88-vdW": 0.31, "RPBE": 0.46, "range": "0.48 eV, 198% of their mean size (0.33 eV without RPBE)", "signs": "too near zero to tell"}, "clean": {"rev-vdW-DF2": -0.56, "r²SCAN+rVV10": -0.66, "optB88-vdW": -0.47, "RPBE": -0.26}}, "rise_of_the_top_from_the_clean_face_eV": {"rev-vdW-DF2": 0.23, "r²SCAN+rVV10": 0.17, "optB88-vdW": 0.25, "RPBE": 0.38, "range": "0.21 eV, 82% of their mean size (0.08 eV without RPBE)", "signs": "agree"}, "rates": {"about": "By transition-state theory, at kT/h over the highest in free energy of the top and the two sides, with no tunnelling, diffusion or count of equivalent paths. Where two fragments meet, a constant is per site, and is to be multiplied by both coverages. The adsorbate's atoms vibrate harmonically on a rigid slab, with imaginary modes and those under 50 cm⁻¹ raised to that, which understates the entropy of what is loosely bound. They leave out the layer's own vibrations and the entropy of its arrangements.", "°C": [200, 300, 400], "forward": {"rev-vdW-DF2_zero_point_change_to_the_top_eV": -0.18, "rev-vdW-DF2_prefactor_over_the_top_at_300_°C_per_s": "2.8e+12", "log10_rate_constant_per_s": {"rev-vdW-DF2": [3.6, 5.2, 6.3], "r²SCAN+rVV10": [3.4, 5.0, 6.2], "optB88-vdW": [2.3, 4.1, 5.4], "RPBE": [2.3, 4.1, 5.4], "range": [1.3, 1.1, 0.9], "range_without_RPBE": [1.3, 1.1, 0.9]}}, "backward": {"rev-vdW-DF2_zero_point_change_to_the_top_eV": -0.01, "rev-vdW-DF2_prefactor_over_the_top_at_300_°C_per_s": "9.7e+12", "log10_rate_constant_per_s": {"rev-vdW-DF2": [4.2, 5.7, 6.8], "r²SCAN+rVV10": [1.8, 3.8, 5.2], "optB88-vdW": [4.3, 5.8, 6.9], "RPBE": [5.9, 7.2, 8.1], "range": [4.1, 3.4, 2.9], "range_without_RPBE": [2.5, 2.0, 1.7]}}, "from_the_gas": {"about": "Of an ideal gas that is trapped at every collision, and then either leaves or takes this step, on 15 sites a nm². It assumes a free way to where the path begins, which may be a ready hole in the layer, so the real chance may be orders of magnitude lower.", "collisions_per_site_and_s_at_10_Pa": [14000.0, 13000.0, 12000.0], "log10_chance_per_collision_if_the_way_in_is_free": {"rev-vdW-DF2": [-4.8, -4.7, -4.6], "r²SCAN+rVV10": [-2.9, -3.2, -3.3], "optB88-vdW": [-5.5, -5.3, -5.1], "RPBE": [-14.7, -12.9, -11.5], "range": [11.8, 9.7, 8.2], "range_without_RPBE": [2.6, 2.1, 1.8]}}}, "in_rev-vdW-DF2": {"apart": {"CH3OH*": "O to 2 Mo", "CH2OH*": "C to 2 Mo; O to 1 Mo", "H*": "H to 3 Mo"}, "along_the_path": {"before": {"eV_against_the_top_on_the_structures_mesh": -0.67, "parting_C1–H4_Å": 1.1, "bonded": "O to 1 Mo"}, "top": {"eV_against_the_top_on_the_structures_mesh": 0.0, "parting_C1–H4_Å": 1.5, "bonded": "C to 1 Mo; H to 1 Mo; O to 1 Mo"}, "after": {"eV_against_the_top_on_the_structures_mesh": -0.92, "parting_C1–H4_Å": 2.73, "bonded": "C to 2 Mo; H to 3 Mo; O to 1 Mo"}}, "at_the_top": {"bonds_to_the_slab_Å": {"C1–Mo(s)": [2.41], "H4–Mo(s)": [1.83], "O5–Mo(s)": [2.21]}, "own_bonds_Å": {"C1–H2": 1.1, "C1–H3": 1.1, "C1–O5": 1.45, "O5–H6": 0.99}, "bader_charge_e": -0.28, "bader_charges_e": {"C1": 0.2, "H2": 0.06, "H3": 0.09, "H4": -0.14, "O5": -1.1, "H6": 0.61}, "work_function_eV": {"the_layer_alone": 5.54, "with_it": 5.04}, "wavenumbers_cm-1": "1019i 151 174 231 318 377 604 684 758 904 1083 1154 1312 1396 1648 2960 3020 3354", "to_the_nearest_spectators_Å": ["H6–F(l) 1.79", "H3–F(l) 2.31", "H4–F(l) 3.11"], "structure_Å": "C1 0.00 0.00 2.26; H2 0.32 -0.61 3.12; H3 0.30 1.04 2.44; H4 0.51 -1.10 1.37; O5 -1.44 -0.04 2.14; H6 -1.79 -0.94 2.38; Mo(s) 0.76 0.05 -0.02; Mo(s) -2.00 0.29 0.03; F(l) -2.41 -2.44 1.65; F(l) 1.29 2.95 1.58; F(l) 1.99 -3.83 1.55"}}, "doubts": ["The barrier to getting through the layer from the gas has no estimate here, and may be what limits this step."], "run_times": ["a search for a fragment's layers with the learned potential PET-MAD (90 atoms): 5,253 s on 16 vCPUs (AMD EPYC).", "anneals by molecular dynamics, and relaxations with a learned potential, and not DFT (72 atoms): 98 s on one shared H100.", "relaxations with a learned potential, and not DFT (72 atoms): 1 s on one shared H100.", "rev-vdW-DF2 relaxation of a slab in our DFT code, 5 runs (72 atoms): 40 to 56 s each on 16 vCPUs (AMD EPYC).", "rev-vdW-DF2 single point on a slab in our DFT code, with a search for lower electronic states, 4 runs (72 to 78 atoms): 29 to 893 s each on 16 vCPUs (AMD EPYC, Intel Xeon).", "a search for a fragment's poses with the learned potential PET-MAD (70 atoms): 112 s on 16 vCPUs (AMD EPYC).", "a search for a step's saddles with the learned potential PET-MAD, 2 runs (70 to 78 atoms): 476 to 1,098 s each on 16 vCPUs (AMD EPYC, Intel Xeon).", "a search for a fragment's poses among spectators with the learned potential PET-MAD (78 atoms): 224 s on 16 vCPUs (Intel Xeon).", "rev-vdW-DF2 search for a saddle and its ends in our DFT code, with the learned potential PET-MAD choosing the steps (78 atoms): 1,749 s on 16 vCPUs (Intel Xeon).", "r²SCAN+rVV10 single point on a slab in our DFT code, with a search for lower electronic states, 2 runs (72 to 78 atoms): 157 to 207 s each on 16 vCPUs (AMD EPYC).", "optB88-vdW single point on a slab in our DFT code, with a search for lower electronic states, 2 runs (72 to 78 atoms): 79 to 127 s each on 16 vCPUs (Intel Xeon).", "RPBE single point on a slab in our DFT code, with a search for lower electronic states, 2 runs (72 to 78 atoms): 57 to 105 s each on 16 vCPUs (Intel Xeon).", "rev-vdW-DF2 force constants of an adsorbate by finite differences in our DFT code (78 atoms): 579 s on 16 vCPUs (AMD EPYC)."]}